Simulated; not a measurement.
{"formula": "BaMn2O4(O2)2", "space_group": "Fddd", "property": "refractive index and optical absorption", "method": {"name": "r²SCAN by independent particles, moved to HSE06's gap, without excitons, local fields, phonons or spin–orbit coupling", "program": "dft", "known_error": "We have no test on magnets, and in our tests on 54 other crystals with direct gaps over 1.2 eV, it missed the refractive index measured below the gap by 3% on average."}, "notes": ["Local fields, which are strong in an O–O pair, would lower the index most along its bond, and can halve the birefringence.", "The onsets share the error of HSE06's gap. In our tests on 44 magnetic insulators of 3d metals, HSE06 missed the measured gap, mostly an edge of absorption, by 0.7 eV on average, and was usually too wide.", "The remaining notes are on the crystal's structure and ground state.", "r²SCAN can choose the wrong magnetic order, or give one to a crystal that really has none."], "caution": "Some of these results are doubtful; see the notes after them.", "structure": {"origin_choice": 2, "cell": {"a": 5.327, "b": 14.167, "c": 15.655}, "sites": [["Ba", "8a", 0.125, 0.125, 0.125], ["Mn", "16f", 0.125, 0.379, 0.125], ["O", "32h", 0.0021, 0.1215, 0.4916], ["O", "32h", 0.1189, 0.0387, 0.8998]], "relaxed_in": "r²SCAN", "starting_structure": "a calculated one from the Open Quantum Materials Database"}, "values": {"refractive_index_at_long_wavelengths": 2.2, "electronic_permittivity": 4.86, "refractive_index_at_589_nm": 2.5, "refractive_index_at_589_nm_by_polarisation": {"along a": 2.99, "along b": 2.2, "along c": 2.25}, "birefringence_at_long_wavelengths": 0.506, "birefringence_at_589_nm": 0.784, "abbe_number": null, "onset_of_direct_absorption_at_1_per_μm_eV": 2.32, "onset_above_band_gap_eV": 0.05, "onset_of_direct_absorption_at_10_per_μm_eV": 2.41, "direct_absorption_at_589_nm_per_μm": 0, "efficiency_of_an_ideal_solar_cell_0.5_μm_thick_by_direct_absorption_percent": 15.8}, "ground_state": {"method": "r²SCAN", "program": "dft", "energy_above_hull_meV_per_atom": 161, "magnetic_order": "antiferromagnetic"}, "notes_on_the_results": {"notes": ["Every transition is moved up by 1.45 eV, which makes the least direct gap 2.29 eV, as in HSE06. That is also its band gap, to within 0.02 eV.", "The transition across r²SCAN's least direct gap is forbidden or nearly so: its Kane energy 2|p|²/m is under 0.01 eV. The first transition at that point whose mean Kane energy is 1 eV or more lies 2.13 eV higher.", "Some polarisation reaches 1 per μm at 2.31 eV, and at 2.40 eV all of them do, a spread of 0.09 eV. By axis, it is first reached at 2.31 eV along a, 2.38 eV along b and 2.39 eV along c.", "Up to 9 eV, the mean ε₂, smoothed, has peaks of 4.1 at 2.6 eV, 6.1 at 4.5 eV, 5.3 at 5.4 eV and 3.5 at 7.9 eV.", "The mean index rises by 0.3489 from 656 to 486 nm, for an Abbe number of 4.3, which doesn't count, since the crystal absorbs at or near those wavelengths.", "Sunlight (AM1.5G) offers 9.3 mA/cm² above the band gap of 2.28 eV, of which a film 500 nm thick on a mirror, with no reflection at its front, absorbs 8.7. With only the radiative loss of a perfect absorber with that gap, a film's efficiency would be 15.8%. That is as uncertain as the absorption near the edge.", "The shift exceeds the gap that it corrects, so the strength of the absorption near the edge is uncertain. Where that absorption is strong, the index is uncertain too, even at long wavelengths. In a magnet one shift for all transitions is crude, and those within an ion's own shell, which colour many such crystals, are missing. Its magnetic order, with its orbitals, has less symmetry than the given structure, and so adds to any difference between polarisations. Domains, or warmth, would average that part out.", "The order of its spins splits polarisations that the given structure makes alike, so the spread of the onsets is unsure, and the birefringence may owe something to that order.", "The remaining notes are on the crystal's structure and ground state.", "Another structure of this formula, one from the Materials Project in space group Fddd too but with its atoms arranged differently, lies 34 meV per atom below the crystal.", "In its magnetic order, a distortion strains the crystal by up to 0.2% and shifts atoms by up to 0.07 Å, which is averaged out in the structure that is given.", "Without a U, the gap in r²SCAN of a compound with moments on an open d shell can be several times too narrow."]}, "run_times": {"this_property": ["HSE06 single point with band energies (44 atoms, 12 k-points, bands at 4 k-points, spin-polarised): 83 s on 32 vCPUs (AMD EPYC).", "r²SCAN single point with independent-particle optics, 2 runs (44 atoms, 72 k-points, spin-polarised): 72 s (1 k-point for the optics, 116 empty bands) and 68 min (188 empty bands) on 16 vCPUs (AMD EPYC).", "Together these used 19 vCPU-hours."]}}